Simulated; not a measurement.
{"formula": "Ca2ScGaS5", "space_group": "Cmc2_1", "property": "second-order optical susceptibility", "method": {"name": "r²SCAN perturbation theory to third order, for the electrons at low frequency with the ions held", "program": "The DFT code, with our own scripts for the figures over directions", "known_error": "In our tests on 17 crystals with gaps over 1.5 eV in r²SCAN, a main entry was typically 15% from the one measured with infrared light and at worst 3 times it, in NaNO₂, and small entries were far rougher."}, "notes": ["The response has local fields but no excitons, and keeps r²SCAN's own gap, which is about 2.1 eV on its k-mesh, though a mesh can miss the band edges.", "d is half of χ⁽²⁾, in Voigt's notation with x, y and z along a, b and c. Symmetry, and Kleinman's at low frequency, gives the entries that aren't listed, and all change sign in the inverted crystal.", "A powder's d is Kurtz and Perry's root mean square over orientations, which ignores phase matching. The largest d is a size, without its sign.", "The remaining notes are on the crystal's structure and ground state.", "The gap in r²SCAN is typically 20 to 30% too narrow, by our tests."], "structure": {"cell": {"a": 3.762, "b": 16.899, "c": 11.946}, "sites": [["Ca", "4a", 0, 0.1141, 0], ["Ca", "4a", 0, 0.1299, 0.3563], ["Sc", "4a", 0, 0.2108, 0.6486], ["Ga", "4a", 0, 0.4425, 0.2409], ["S", "4a", 0, 0.0482, 0.6309], ["S", "4a", 0, 0.289, 0.0045], ["S", "4a", 0, 0.3119, 0.3007], ["S", "4a", 0, 0.3567, 0.6725], ["S", "4a", 0, 0.497, 0.9045]], "relaxed_in": "r²SCAN", "starting_structure": "a calculated one from the Alexandria database"}, "values": {"powder_d_pm_per_V": 5.2, "largest_d_with_pump_and_harmonic_polarised_alike_pm_per_V": 7.71, "light_polarised_for_that_d": "at θ = 56° from z and φ = 0° from x", "d_pm_per_V": {"d31": -6.92, "d32": 5.18, "d33": 1.56}, "refractive_indices_for_light_polarised": {"along a": 2.451, "along b": 2.368, "along c": 2.379}, "miller_ratio_pm_per_V": 0.048}, "ground_state": {"method": "r²SCAN", "program": "dft", "energy_above_hull_meV_per_atom": 31, "magnetic_order": "none"}, "notes_on_the_results": {"notes": ["Miller's ratio is the powder's d over the cube of the mean linear susceptibility. The run bounds its own numerical error at 0.01 pm/V in an entry of d."]}, "run_times": {"this_property": ["r²SCAN DFPT Raman tensors and χ⁽²⁾ with their ground state (18 atoms, 24 k-points, 162-point k-mesh for the density and further k-points of its own for the field's response): 13 min on 16 vCPUs (Intel Xeon)."]}}